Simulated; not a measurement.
{"formula": "EuZrSe3", "space_group": "Pnma", "property": "orbital make-up of the electronic states", "method": {"name": "r²SCAN, with Löwdin's projections of the states", "program": "our DFT code", "known_error": "In our tests on 61 crystals, our DFT code and VASP agreed within 0.05 eV on a centre and 1 point on a share nine times in ten, but another choice of orbitals often changes a share by 10 to 60% of itself, and typically moves a centre by 0.1 eV, or by 0.3 for an early metal's d and 0.7 for a metal's p."}, "notes": ["Our DFT code projects the states on free atoms' orbitals, made orthogonal by Löwdin's method, and our own script averages over energy, so counts and shares are approximate.", "A shell's centre is the mean energy of the middle 80% of its filled states, over all its element's atoms, and its marks are the means around their 10% and 90% points. Its count includes its share of the bonds, so a formally empty shell has one too.", "Energies are from the Fermi level, and states are counted down to −12 eV, or −17 for Eu 5d, Zr 4d and Se 4p. A shell may have gaps between its marks, so its centre is a mean and needn't be a level. Weight in a distant band can pull a mark far out, and the centre too.", "Densities of states are of both spins, and are converged to about 5%, except beside narrow peaks and in dips. Those at the Fermi level are averaged over about 0.1 eV, so beside a steep edge they take in its tail.", "The rest of the states lies in shells that aren't named, such as most elements' outer s, or in no orbital, as between the atoms. Most metals' empty p shells aren't projected on, so their neighbours' counts and shares take in part of that weight.", "The d shell of Eu is wide enough to take in part of the neighbours' states, so its weight in the filled states and at the Fermi level can be too high.", "These states are calculated without spin–orbit coupling, which would split Eu 4f and Se 4p.", "The remaining notes are on the crystal's structure and ground state.", "r²SCAN can make the volume of a compound of divalent Eu 5% too small.", "r²SCAN can choose the wrong magnetic order in a metal."], "caution": "Some of these results are doubtful; see the notes after them.", "values": {"filled_shells": {"Eu 5d": {"electrons_per_atom": 1.4, "centre_eV": null, "lower_mark_eV": null, "upper_mark_eV": -2.0}, "Eu 4f": {"electrons_per_atom": 6.9, "centre_eV": -0.17, "lower_mark_eV": -0.3, "upper_mark_eV": -0.1}, "Zr 4d": {"electrons_per_atom": 2.6, "centre_eV": null, "lower_mark_eV": null, "upper_mark_eV": -1.8}, "Se 4p": {"electrons_per_atom": 4.6, "centre_eV": -3.3, "lower_mark_eV": -4.9, "upper_mark_eV": -1.8}}, "states_at_the_fermi_level_per_eV_per_atom": 0.43, "mean_states_per_eV_per_atom_in_ranges_from_the_fermi_level": {"−1.5 to 0 eV": 1.02, "−0.3 to 0 eV": 4.6, "0 to 0.3 eV": 0.12, "0 to 1.5 eV": 0.48}, "shares_at_the_fermi_level_percent": {"Eu 4f": 94, "Zr 4d": 3, "Se 4p": 2, "Eu 5d": 1, "the rest": 1}, "states_at_the_fermi_level_per_eV_per_atom_of_its_element": {"Eu 5d": 0.019, "Eu 4f": 2.01, "Zr 4d": 0.055, "Se 4p": 0.017}}, "structure": {"cell": {"a": 8.949, "b": 3.961, "c": 14.302}, "sites": [["Eu", "4c", 0.0581, 0.25, 0.179], ["Zr", "4c", 0.3264, 0.25, 0.946], ["Se", "4c", 0.2057, 0.25, 0.7807], ["Se", "4c", 0.3427, 0.25, 0.5188], ["Se", "4c", 0.4861, 0.25, 0.1092]], "relaxed_in": "r²SCAN", "starting_structure": "a measured one from the Crystallography Open Database"}, "ground_state": {"method": "r²SCAN", "program": "our DFT code", "energy_above_hull_meV_per_atom": 8, "magnetic_order": "antiferromagnetic", "kind_of_order_is_decided_in_this_method": false}, "notes_on_the_results": {"notes": ["Part of Eu 5d lies far down, among the s bands, which pull its lower mark down to −13.3 eV, and can pull its centre too, which comes out at −4.98 eV, so neither is given as a value.", "Part of Zr 4d lies far down, among the s bands, which pull its lower mark down to −9.5 eV, and can pull its centre too, which comes out at −3.85 eV, so neither is given as a value.", "Averaged over about 0.1 eV, the curve that gives the ranges' means has 1.329 at its own Fermi level, so the figures at the Fermi level depend much on how the states are smeared and sampled.", "Within 1.5 eV of the Fermi level the density of states, per eV and atom and averaged over about 0.1 eV, is highest (5.65) at −0.15 eV. It stays above half of that from −0.28 to −0.08 eV. Unaveraged, it is under 0.002, as in a gap or a very light band, from about −0.72 to −0.37 eV.", "The remaining notes are on the crystal's structure and ground state.", "The magnetic order is undecided, since the lowest states are too close to rank with confidence.", "r²SCAN puts europium's filled 4f states too high, which often closes a gap. In that functional the crystal's electrons nearly fill whole bands, so the real one may well be a semiconductor."]}, "run_times": {"this_property": ["Our DFT code, r²SCAN single point with density of states (20 atoms, 108 k-points, 680-point k-mesh for the density of states, spin-polarised): 7.2 min on 16 vCPUs (AMD EPYC)."]}}